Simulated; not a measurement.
{"formula": "NaSrB12", "space_group": "Fm-3m", "property": "orbital make-up of the electronic states", "method": {"name": "r²SCAN, with Löwdin's projections of the states", "program": "our DFT code", "known_error": "In our tests on 61 crystals, our DFT code and VASP agreed within 0.05 eV on a centre and 1 point on a share nine times in ten, but another choice of orbitals often changes a share by 10 to 60% of itself, and typically moves a centre by 0.1 eV, or by 0.3 for an early metal's d and 0.7 for a metal's p."}, "notes": ["Our DFT code projects the states on free atoms' orbitals, made orthogonal by Löwdin's method, and our own script averages over energy, so counts and shares are approximate.", "A shell's centre is the mean energy of the middle 80% of its filled states, over all its element's atoms, and its marks are the means around their 10% and 90% points. Its count includes its share of the bonds, so a formally empty shell has one too.", "Energies are from the Fermi level, and states are counted down to −17 eV. A shell may have gaps between its marks, so its centre is a mean and needn't be a level. Weight in a distant band can pull a mark far out, and the centre too.", "Densities of states are of both spins, and are converged to about 5%, except beside narrow peaks and in dips. Those at the Fermi level are averaged over about 0.1 eV, so beside a steep edge they take in its tail.", "The rest of the states lies in shells that aren't named, such as most elements' outer s, or in no orbital, as between the atoms. Most metals' empty p shells aren't projected on, so their neighbours' counts and shares take in part of that weight.", "The empty d shell of Sr is projected on for the shares, and not for the counts.", "The d shell of Sr is wide enough to take in part of the neighbours' states, so its weight at the Fermi level can be too high."], "values": {"filled_shells": {"B 2p": {"electrons_per_atom": 2.5, "centre_eV": -3.76, "lower_mark_eV": -10.1, "upper_mark_eV": -0.8}}, "states_at_the_fermi_level_per_eV_per_atom": 0.11, "mean_states_per_eV_per_atom_in_ranges_from_the_fermi_level": {"−1.5 to 0 eV": 0.36, "−0.3 to 0 eV": 0.12, "0 to 0.3 eV": 0.1, "0 to 1.5 eV": 0.048}, "shares_at_the_fermi_level_percent": {"B 2p": 95, "Sr 4d": 2, "the rest": 3}, "states_at_the_fermi_level_per_eV_per_atom_of_its_element": {"Sr 4d": 0.033, "B 2p": 0.12}}, "structure": {"cell": {"a": 8.336}, "sites": [["Na", "4a", 0, 0, 0], ["Sr", "4b", 0.5, 0.5, 0.5], ["B", "48g", 0.1001, 0.25, 0.25]], "relaxed_in": "r²SCAN", "starting_structure": "a calculated one from the Alexandria database"}, "ground_state": {"method": "r²SCAN", "program": "our DFT code", "energy_above_hull_meV_per_atom": 6, "magnetic_order": "none"}, "notes_on_the_results": {"notes": ["Within 1.5 eV of the Fermi level the density of states, per eV and atom and averaged over about 0.1 eV, is highest (0.56) at −1.10 eV. It stays above half of that from −2.58 to −0.53 eV, which reaches beyond those 1.5 eV. Unaveraged, it is under 0.002, as in a gap or a very light band, from about +0.90 to +1.45 eV.", "The remaining notes are on the crystal's structure and ground state.", "The ground state's Fermi level lies about 0.9 eV below a gap of about 0.5 eV, with 1 hole between them for every 14 atoms."]}, "run_times": {"this_property": ["Our DFT code, r²SCAN single point with density of states, 2 runs (14 atoms, 8×8×8 k-mesh, 14×14×14 k-mesh for the density of states): 6 to 9 s each on 16 vCPUs (Intel Xeon).", "Of these, the runs added for the analysis of the shells (methods run: r²SCAN) used 2.4 vCPU-minutes.", "Of these, the runs added for the analysis of the Fermi level (methods run: r²SCAN) used 96 vCPU-seconds.", "A calculation may also rest on runs that weren't added for it."]}}